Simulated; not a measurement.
{"formula": "Tl3As2Br9", "space_group": "Cm", "property": "band gap", "method": {"name": "HSE06, without phonons or spin–orbit coupling, but for the values that name the coupling", "program": "dft", "known_error": "In our tests on 150 semiconductors to which it gave 1 to 4 eV, HSE06 missed the measured gap by 0.3 eV on average, and was up to about 1 eV too narrow in ionic ones."}, "notes": ["HSE06's band edges were sought on its k-mesh, at points where the ground state's bands lie at or near their edges, and where its own levels pointed to a narrower gap. So a place that symmetry doesn't fix is usually taken from those bands, and is only rough.", "The change that spin–orbit coupling makes to the gap is from HSE06 made self-consistent with it.", "In our tests on five halides of Tl or Pb, HSE06's gap with the coupling was 0.4 to 1.0 eV narrower than the measured one.", "Coordinates of k are in the reciprocal axes of the conventional cell."], "caution": "The crystal's structure or ground state is in some doubt; see the notes after the results.", "structure": {"cell": {"a": 12.826, "b": 7.352, "c": 9.228, "beta": 90.37}, "sites": [["Tl", "2a", 0, 0, 0], ["Tl", "2a", 0.3242, 0, 0.6803], ["Tl", "2a", 0.6759, 0, 0.2916], ["As", "2a", 0.3336, 0, 0.1863], ["As", "2a", 0.6571, 0, 0.7974], ["Br", "2a", 0.164, 0, 0.322], ["Br", "2a", 0.5091, 0, 0.0168], ["Br", "2a", 0.8075, 0, 0.6317], ["Br", "4b", 0.0636, 0.2492, 0.6711], ["Br", "4b", 0.2604, 0.2509, 0.9792], ["Br", "4b", 0.4115, 0.2484, 0.3318]], "relaxed_in": "r²SCAN+rVV10", "starting_structure": "a guess, made by putting other elements into another crystal's structure, and relaxing or resizing it with learned potentials"}, "values": {"band_gap_eV": 2.5, "gap_type": "indirect", "valence_top_at": "near k = (0, 0.21, 0)", "conduction_bottom_at": "Γ", "least_direct_gap_eV": 2.54, "least_direct_gap_at": "Γ", "band_gap_with_spin_orbit_eV": 2.45, "least_direct_gap_with_spin_orbit_eV": 2.49}, "ground_state": {"method": "r²SCAN+rVV10", "program": "dft", "energy_above_hull_meV_per_atom": 0, "band_gap_eV": 2.05, "band_gap_with_spin_orbit_eV": 2.0, "magnetic_order": "none"}, "notes_on_the_results": {"notes": ["At their nearest, the two edges' k-points lie 0.18 Å⁻¹ apart.", "The remaining notes are on the crystal's structure and ground state.", "The crystal's relaxation moved far from the starting structure.", "The crystal's strongest bonds, judged by their lengths, formed layers before its relaxation, and now form a three-dimensional network."]}, "run_times": {"this_property": ["HSE06 single point with band energies, 2 runs (14 atoms): 32 s (18 k-points, bands at 8 k-points) and 47 s (16 k-points, bands at 1 k-point) on 16 vCPUs (Intel Xeon).", "HSE06+SOC single point with band energies (14 atoms, 16 k-points, bands at 1 k-point): 1.9 min on 32 vCPUs (Intel Xeon).", "Together these used 83 vCPU-minutes."]}}